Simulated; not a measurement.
{"material": "amorphous Ge₄₆Se₅₄", "family": "selector and phase-change alloys", "design": {"base": "Ge", "second": "Se", "second_percent": 54, "third": null, "third_percent": 0, "fourth": null, "fourth_percent": 0}, "nominal_atomic_percent": {"Ge": 46.0, "Se": 54.0}, "method": "One cell of this glass, which learned potentials quenched from the melt and DFT then relaxed. One cell's values scatter about the glass's. The melts were cooled under a load, which was chosen to bring six trial glasses near their measured densities. So fast a quench leaves more disorder than a real glass has, and the composition may really crystallise or unmix. VASP then calculated the cells in r²SCAN+rVV10 at one k-point, without spin. A cell counts as relaxed if no force is over 0.15 eV/Å. A learned potential proposes how the ions follow a strain or a field, and directions in which it slides are pinned. That can leave one cell's modulus a fifth too high. The moduli are Voigt's averages, an upper bound. Neighbours are counted within 0.4 Å of the sum of their covalent radii but not across four-membered rings, and their means are over the atoms. The mean bond length averages each kind of bond's median. The formation energy is from the elements' crystals and molecules, whose runs had their own cutoff and k-meshes, with no correction. The electrons' responses are plain r²SCAN's. The spectrum is of independent electrons on a finer mesh, with the empty bands raised by HSE06's shift. Tauc's line is fitted where α is 100,000 to 400,000 per cm. The index is at 1550 nm, from that spectrum alone. The index leaves out the defects' absorption, below the Tauc gap or under 0.25 eV in r²SCAN. A nearly gapless cell's index can be a fifth from the others'.", "check_against_measurements": {"summary": "Against measurements on chalcogenide films and glasses, this method's mean error, and its root-mean-square error in a change, were: density 3% low and 4% (32 cases, and 1 with no value); Young's modulus 14% low and 20% (32 cases); index 7% high and 11% (18 cases); dielectric constant κ 4% high and 24% (8 cases, and 2 with no value); Tauc gap 22% low and 29% (27 cases). Over amorphous materials of all sorts, they were 1% high and 2% for 50 bond lengths, and 1% high and 13% for 53 coordination numbers. Between like materials the Tauc gap did no better than predicting no change. There were too few cases to judge dielectric constant κ. No formation energy or thermal conductivity was compared.", "properties": {"density": {"bar": "met", "least_change_taken_as_resolved": "10%"}, "Young's modulus": {"bar": "missed, with an error in a change of 20%, against a bar of 13% and 44% for predicting no change", "least_change_taken_as_resolved": "22%"}, "refractive index": {"bar": "missed, with an error in a change of 11%, against a bar of 3.5% and 22% for predicting no change", "least_change_taken_as_resolved": "13%"}, "mean bond length": {"bar": "missed, with an error in a change of 2.7% among films, against a bar of 2% and 22% for predicting no change", "least_change_taken_as_resolved": "4%"}, "mean coordination number": {"bar": "missed, with an error in a change of 13% (15% among films), against a bar of 10% and 69% for predicting no change", "least_change_taken_as_resolved": "17%"}}, "failed": {"Tauc gap, between like materials": "an error in a change of 29%, against a bar of 9% and 24% for predicting no change"}}, "atoms_in_the_cell": {"Ge": 46, "Se": 54}, "density_g_per_cm3": 4.629, "youngs_modulus_gpa": 25.293, "mean_coordination": 2.92, "mean_bond_length_angstrom": 2.476, "formation_energy_ev_per_atom": -0.142, "static_dielectric_constant": 18.358, "refractive_index": 3.263, "tauc_gap_ev": 0.766, "bulk_modulus_gpa": 17.885, "shear_modulus_gpa": 10.003, "electronic_dielectric_constant": 9.658, "hse06_gap_between_levels_at_gamma_ev": 0.973, "failures": [], "structure_from_the_learned_potential": {"cubic_cell_side_angstrom": 13.865, "positions_angstrom": {"Ge": [[12.708, 4.371, 5.167], [4.706, 6.615, 2.345], [11.082, 10.307, 6.387], [6.444, 0.951, 12.174], [0.951, 4.602, 12.279], [9.394, 6.522, 5.691], [2.116, 7.964, 10.504], [12.045, 3.937, 9.74], [3.501, 5.36, 13.143], [11.535, 12.233, 2.647], [4.467, 12.584, 0.837], [7.061, 3.43, 9.946], [3.046, 0.797, 12.96], [8.888, 11.361, 2.095], [2.666, 6.171, 6.106], [13.467, 9.869, 12.528], [1.946, 2.365, 9.137], [9.349, 6.399, 9.555], [11.567, 6.661, 12.499], [5.162, 2.781, 1.268], [5.565, 11.043, 7.468], [10.36, 13.712, 8.088], [1.483, 9.198, 7.138], [4.531, 3.671, 4.92], [6.797, 11.96, 9.473], [3.368, 11.617, 8.535], [1.306, 0.029, 2.37], [5.736, 6.709, 9.794], [13.397, 5.791, 8.566], [6.346, 11.07, 1.867], [9.747, 13.128, 5.757], [0.258, 13.522, 10.724], [7.468, 11.1, 12.572], [11.903, 1.426, 9.321], [10.356, 9.502, 0.983], [5.913, 5.055, 6.447], [7.51, 4.935, 3.305], [6.165, 8.454, 7.925], [10.215, 2.069, 3.531], [11.096, 6.711, 2.673], [3.084, 10.642, 3.384], [4.862, 0.762, 7.22], [13.63, 1.529, 3.907], [0.201, 10.903, 10.222], [8.178, 0.096, 9.147], [0.915, 11.102, 0.461]], "Se": [[2.647, 10.779, 10.675], [2.845, 2.463, 0.97], [1.549, 5.371, 9.991], [7.644, 6.167, 11.184], [5.78, 4.958, 0.518], [8.735, 11.011, 5.768], [1.254, 2.184, 11.562], [13.692, 7.516, 13.125], [13.572, 3.917, 3.051], [6.69, 1.04, 0.654], [8.559, 0.469, 4.075], [8.195, 4.382, 5.829], [8.769, 7.442, 3.608], [8.267, 10.354, 10.46], [11.838, 0.187, 11.34], [0.892, 13.499, 13.79], [7.01, 1.773, 7.807], [11.975, 12.479, 5.085], [6.525, 9.435, 0.035], [8.824, 12.59, 13.793], [5.081, 2.639, 11.349], [13.637, 8.904, 8.746], [3.232, 2.135, 6.154], [9.811, 7.146, 0.196], [9.893, 4.276, 8.705], [1.727, 11.514, 6.778], [11.156, 2.603, 5.683], [2.701, 6.906, 0.947], [4.392, 7.322, 11.69], [3.098, 5.03, 3.668], [3.634, 0.146, 9.175], [5.028, 4.598, 8.657], [11.082, 7.713, 10.429], [8.6, 1.21, 11.226], [1.289, 7.979, 5.138], [9.425, 3.82, 2.185], [3.322, 8.131, 8.268], [0.564, 4.247, 6.811], [5.621, 12.525, 11.636], [3.154, 10.359, 0.734], [12.051, 9.029, 2.561], [11.308, 10.687, 12.951], [11.798, 6.573, 5.582], [5.978, 2.437, 3.52], [11.87, 0.955, 2.16], [5.522, 12.879, 5.857], [11.21, 11.563, 8.555], [8.846, 7.876, 7.678], [11.842, 4.271, 12.191], [5.403, 9.858, 3.676], [0.206, 11.621, 2.756], [3.554, 13.226, 3.073], [5.624, 7.285, 5.789], [0.133, 0.689, 8.357]]}}, "structure_relaxed_by_dft": {"cubic_cell_side_angstrom": 13.973, "positions_angstrom": {"Ge": [[12.65, 4.509, 5.103], [4.746, 6.609, 2.429], [11.131, 10.382, 6.584], [6.473, 1.041, 12.235], [0.98, 4.516, 12.314], [9.005, 7.183, 5.442], [2.126, 7.95, 10.603], [12.194, 4.01, 9.71], [3.564, 5.268, 13.307], [11.606, 12.177, 2.699], [4.368, 12.634, 1.002], [7.083, 3.507, 9.993], [3.214, 0.532, 13.233], [8.85, 11.372, 2.083], [2.494, 6.084, 6.164], [13.562, 9.978, 12.643], [1.978, 2.284, 9.171], [9.452, 6.436, 9.795], [11.882, 6.712, 12.564], [5.21, 2.751, 1.37], [5.722, 11.114, 7.464], [10.425, 13.874, 8.142], [1.568, 9.222, 7.227], [4.657, 3.779, 4.973], [6.917, 12.084, 9.508], [3.51, 11.711, 8.569], [1.243, 0.016, 2.494], [5.916, 6.755, 9.942], [13.471, 5.917, 8.548], [6.331, 11.146, 1.802], [9.785, 13.175, 5.842], [0.191, 13.656, 10.965], [7.513, 11.343, 12.674], [12.054, 1.471, 9.327], [10.335, 9.495, 0.872], [6.093, 5.224, 6.428], [7.557, 4.99, 3.254], [6.491, 8.559, 8.235], [10.255, 2.021, 3.576], [11.095, 6.702, 2.625], [3.106, 10.588, 3.504], [4.943, 0.831, 7.239], [13.66, 1.567, 4.017], [0.246, 11.037, 10.328], [8.232, 0.179, 9.211], [0.87, 11.214, 0.488]], "Se": [[2.695, 10.964, 10.708], [2.918, 2.355, 0.989], [1.475, 5.443, 10.023], [7.749, 6.096, 11.416], [5.873, 4.926, 0.644], [8.738, 11.06, 5.988], [1.408, 2.135, 11.616], [13.907, 7.66, 13.347], [13.623, 3.897, 3.052], [6.684, 1.012, 0.632], [8.606, 0.418, 4.176], [8.351, 4.693, 5.828], [8.599, 7.275, 2.898], [8.444, 10.601, 10.639], [11.879, 0.372, 11.439], [0.931, 13.625, 13.953], [7.061, 1.864, 7.823], [12.001, 12.478, 5.175], [6.427, 9.632, 13.826], [8.893, 12.728, 0.018], [5.109, 2.729, 11.414], [13.742, 9.08, 8.75], [3.332, 2.281, 6.252], [10.02, 7.126, 13.957], [9.96, 4.314, 8.851], [1.935, 11.521, 6.737], [11.23, 2.622, 5.69], [2.783, 6.891, 0.95], [4.403, 7.251, 11.728], [3.092, 5.017, 3.721], [3.724, 0.171, 9.188], [5.169, 4.749, 8.634], [11.361, 7.647, 10.463], [8.648, 1.285, 11.304], [1.268, 8.01, 5.22], [9.459, 3.714, 2.193], [3.326, 8.13, 8.381], [0.452, 4.301, 6.726], [5.697, 12.731, 11.631], [3.082, 10.42, 0.78], [11.946, 9.091, 2.597], [11.362, 10.753, 13.005], [11.618, 6.626, 5.353], [5.955, 2.326, 3.611], [11.936, 0.881, 2.266], [5.591, 13.049, 5.89], [11.32, 11.758, 8.693], [8.926, 8.058, 8.175], [12.248, 4.297, 12.235], [5.453, 9.842, 3.608], [0.19, 11.7, 2.794], [3.465, 13.241, 3.236], [5.896, 7.519, 5.994], [0.182, 0.539, 8.501]]}}, "run_times": ["melt and quench on a learned NEP in LAMMPS, and an anneal on PET-MAD-S 1.6, 6 runs (100 atoms): 756 to 1,267 s each on 4 vCPUs (AMD EPYC, Intel Xeon).", "r²SCAN+rVV10 relaxation in VASP, 6 runs (100 atoms): 321 to 1,048 s each on 16 vCPUs (AMD EPYC, Intel Xeon).", "r²SCAN response to a field in VASP, 4 runs (100 atoms): 1,077 to 2,839 s each on 16 vCPUs (AMD EPYC, Intel Xeon).", "r²SCAN+rVV10 force constants in VASP, 4 runs (100 atoms): 495 to 800 s each on 16 vCPUs (AMD EPYC).", "r²SCAN+rVV10 elastic constants in VASP, 6 runs (100 atoms): 774 to 1,300 s each on 16 vCPUs (AMD EPYC, Intel Xeon).", "HSE06 levels in VASP, 4 runs (100 atoms): 120 to 231 s each on 16 vCPUs (AMD EPYC, Intel Xeon).", "r²SCAN optical spectrum in VASP, 4 runs (100 atoms): 420 to 1,286 s each on 16 vCPUs (AMD EPYC, Intel Xeon)."]}